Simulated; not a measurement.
{"formula": "LiCa2NSe", "space_group": "P4/mmm", "property": "refractive index and optical absorption", "method": {"name": "r²SCAN by independent particles, moved to HSE06's gap, without excitons, local fields, phonons or spin–orbit coupling", "program": "dft", "known_error": "In our tests on 54 crystals with direct gaps over 1.2 eV, it missed the refractive index measured below the gap by 3% on average, while Abbe numbers were about a quarter too high, and absorption near the edge was often only half the measured."}, "notes": ["The onsets share the error of HSE06's gap. In our tests on 150 semiconductors to which it gave 1 to 4 eV, HSE06 missed the measured gap by 0.3 eV on average, and was up to about 1 eV too narrow in ionic ones.", "The remaining notes are on the crystal's structure and ground state.", "The gap in r²SCAN is typically 20 to 30% too narrow, by our tests."], "caution": "Some of these results are doubtful; see the notes after them.", "structure": {"cell": {"a": 4.795, "c": 4.01}, "sites": [["Li", "1a", 0, 0, 0], ["Ca", "2e", 0, 0.5, 0.5], ["N", "1b", 0, 0, 0.5], ["Se", "1c", 0.5, 0.5, 0]], "relaxed_in": "r²SCAN", "starting_structure": "a calculated one from the Alexandria database"}, "values": {"refractive_index_at_long_wavelengths": 2.32, "electronic_permittivity": 5.36, "refractive_index_at_589_nm": 2.49, "refractive_index_at_589_nm_by_polarisation": {"across c": 2.57, "along c": 2.33}, "birefringence_at_long_wavelengths": 0.17, "birefringence_at_589_nm": 0.24, "abbe_number": null, "onset_of_direct_absorption_at_1_per_μm_eV": 1.92, "onset_above_band_gap_eV": 0.08, "onset_of_direct_absorption_at_10_per_μm_eV": 3.52, "direct_absorption_at_589_nm_per_μm": 1.6, "efficiency_of_an_ideal_solar_cell_0.5_μm_thick_by_direct_absorption_percent": 21.0}, "ground_state": {"method": "r²SCAN", "program": "dft", "energy_above_hull_meV_per_atom": 0, "magnetic_order": "none"}, "notes_on_the_results": {"notes": ["Every transition is moved up by 0.65 eV, which makes the least direct gap 1.85 eV, as in HSE06. That is also its band gap.", "The transition across r²SCAN's least direct gap, at Γ, is weak: its Kane energy 2|p|²/m is 0.99 eV, as a mean over polarisations (1.5 across c and 0.00 along c). That is summed over the 2 transitions within about 0.03 eV of the lowest. The first transition at that point whose mean Kane energy is 1 eV or more lies 1.19 eV higher.", "Some polarisation reaches 1 per μm at 1.88 eV, and at 3.02 eV all of them do, a spread of 1.14 eV. By axis, it is first reached at 1.88 eV across c and 3.02 eV along c.", "Up to 9 eV, the mean ε₂, smoothed by 0.1 eV, has peaks of 7.0 at 4.6 eV, 7.0 at 5.9 eV, 6.2 at 7.4 eV and 6.7 at 8.5 eV.", "Light of 589 nm lies above the direct gap, so the index there is the real part of a complex one, which we haven't tested and which can change fast with the wavelength. The mean index rises by 0.0392 from 656 to 486 nm, for an Abbe number of 37.9, which doesn't count, since the crystal absorbs at or near those wavelengths.", "Sunlight (AM1.5G) offers 18.4 mA/cm² above the band gap of 1.85 eV, of which a film 500 nm thick on a mirror, with no reflection at its front, absorbs 14.8. With only the radiative loss of a perfect absorber with that gap, a film's efficiency would be 21.0%."]}, "run_times": {"this_property": ["HSE06 single point with band energies (5 atoms, 224 k-points, bands at 2 k-points): 12 s on 16 vCPUs (Intel Xeon).", "r²SCAN single point with independent-particle optics (5 atoms, 160 k-points, 80-point k-mesh for the optics, 51 bands, k·p interpolation between the k-points): 11 s on 4 vCPUs (AMD EPYC).", "r²SCAN single point with independent-particle optics (5 atoms, 160 k-points, 1 k-point for the optics, 18 empty bands): 3 s on 4 vCPUs (AMD EPYC).", "Together these used 4.1 vCPU-minutes."]}}